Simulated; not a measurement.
{"material": "amorphous Fe₆₅B₁₇P₁₃Zr₅", "nominal_atomic_percent": {"B": 17.0, "Fe": 65.0, "P": 13.0, "Zr": 5.0}, "how_its_cells_were_made": "The learned potential PET-OMat-S 1.0 cooled 4 melts of about 100 atoms (starting temperature 2400 to 2700 K) at 67 to 74 K/ps, with its pressure corrected to DFT's, to 45% of their starting temperature, and then to 300 K in a few ps. VASP, in r²SCAN at one k-point, with collinear spin from a ferromagnetic start, then relaxed each glass's atoms and volume at 0 K. So fast a quench leaves more disorder than a real glass has, and the composition may really crystallise or unmix.", "cell": "Number 2 of 4. One cell's values scatter about the glass's.", "atoms_in_the_cell": {"B": 17, "Fe": 65, "P": 13, "Zr": 5}, "structure": {"method": "A learned potential's quench, relaxed in r²SCAN by VASP.", "cubic_cell_side_angstrom": 10.377, "positions_angstrom": {"B": [[2.2, 0.53, 4.59], [1.05, 3.1, 6.39], [1.29, 7.15, 10.36], [2.62, 8.5, 7.33], [9.13, 10.29, 2.86], [7.36, 7.49, 0.14], [4.06, 7.58, 2.62], [9.58, 5.2, 1.03], [0.14, 9.34, 2.2], [3.5, 7.97, 4.35], [10.04, 5.24, 6.02], [1.59, 10.26, 1.85], [7.65, 8.99, 4.8], [9.76, 3.96, 8.88], [8.21, 1.41, 6.97], [4.05, 1.81, 0.65], [7.4, 4.6, 7.93]], "Fe": [[7.13, 6.65, 8.47], [7.92, 7.08, 3.76], [3.33, 3.63, 6.57], [4.19, 9.94, 8.07], [1.58, 10.16, 8.43], [7.98, 9.23, 9.62], [8.0, 4.75, 10.05], [6.59, 0.76, 8.19], [2.98, 6.13, 7.52], [5.6, 8.14, 4.22], [0.89, 2.53, 8.49], [7.14, 7.6, 6.17], [8.07, 2.7, 8.84], [1.68, 4.87, 5.25], [2.43, 1.25, 6.66], [3.05, 8.04, 9.35], [9.87, 3.53, 4.59], [6.13, 7.95, 1.85], [5.65, 8.19, 9.65], [1.0, 1.33, 0.28], [0.7, 5.12, 10.01], [8.7, 0.6, 4.79], [9.28, 3.36, 6.93], [4.59, 7.83, 6.67], [7.14, 4.11, 3.26], [1.64, 8.96, 3.74], [3.28, 1.69, 9.0], [1.74, 2.54, 4.59], [5.4, 0.28, 0.14], [7.94, 5.12, 5.85], [9.58, 7.39, 6.29], [7.14, 9.96, 3.02], [8.42, 9.67, 6.76], [9.25, 5.74, 7.98], [5.6, 5.35, 6.98], [0.85, 9.49, 6.11], [10.36, 1.31, 6.38], [0.42, 9.11, 0.02], [9.26, 0.5, 1.0], [0.01, 6.3, 4.29], [5.43, 3.69, 4.89], [8.73, 2.14, 2.82], [2.39, 6.44, 3.3], [7.04, 2.62, 1.16], [3.34, 9.59, 5.62], [9.41, 7.0, 10.04], [3.97, 1.83, 4.69], [6.6, 2.97, 6.94], [7.77, 6.15, 1.57], [1.03, 7.38, 8.23], [1.87, 7.33, 5.7], [3.94, 5.91, 5.16], [2.93, 0.01, 0.25], [2.21, 8.26, 1.52], [8.61, 8.55, 1.61], [2.59, 1.75, 2.41], [0.21, 6.99, 1.95], [2.52, 3.12, 0.38], [0.45, 0.88, 3.45], [4.63, 3.15, 2.14], [9.64, 3.02, 0.37], [5.16, 5.76, 2.92], [9.64, 8.75, 4.17], [0.97, 4.85, 7.53], [9.53, 0.72, 8.75]], "P": [[4.26, 8.66, 0.81], [6.05, 4.73, 1.14], [2.65, 4.14, 8.86], [4.69, 1.79, 7.18], [6.17, 5.97, 4.87], [9.14, 5.07, 2.94], [6.41, 8.97, 7.76], [6.01, 1.73, 3.2], [3.36, 4.17, 3.71], [4.79, 6.31, 8.9], [7.78, 2.73, 5.1], [9.77, 8.78, 8.28], [7.5, 0.99, 10.18]], "Zr": [[1.03, 4.01, 2.34], [3.47, 5.76, 0.75], [5.29, 3.59, 9.31], [6.06, 0.25, 5.57], [4.15, 10.12, 2.92]]}}, "density": {"method": "The volume that VASP's r²SCAN gave after the learned potential's quench.", "known_error": "Against 31 measured amorphous metals it was 3% high on average, and its root-mean-square error in a change was 9%.", "g_per_cm3": 6.94}}